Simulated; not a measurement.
{"material": "amorphous SiO₂/largely crystalline HfO₂ with an oxide layer of 75% Po and 25% In", "family": "dipole layers between amorphous silica and largely crystalline hafnia", "design": {"dopant": "Po", "codopant": "In", "share": 25}, "added_cations_1e14_per_cm2": {"In": 1.81, "Po": 5.44}, "method": "Learned potentials made this structure. NEP89 quenched the two films, and PET-MAD relaxed them, and then, with every mass set to 25 u, melted the middle of the stack at 5000 K, held it at 3200 K for 4.5 ps, cooled it to 1400 K in 9 ps and then to 100 K, and relaxed it. r²SCAN at 500 eV (PAW, Γ point, dipole correction) then relaxed it for up to 12 steps, towards 0.12 eV/Å. Atoms tagged 0 stayed where the potentials put them, and those tagged 2 moved as one body. The undoped stacks' and crystalline oxides' values were calculated beforehand in the DFT code, with the same PAW files. A threshold shift is the vacuum step of a blank, which is the same stack with a layer of HfO₂, less this stack's.", "check_against_measurements": "This method missed its check: for six elements, differences between mean shifts were 0.32 V off, where 0.25 was allowed and predicting no change gives 0.44. That supports a large change's direction, and not its size. The other quantities are unchecked. No measured shift was compared for In. No measured shift was compared for Po.", "limits": "There is no silicon channel, gate metal or fixed charge, and the layer was put at the interface by hand. The potentials have no explicit long-range electrostatics. PET-MAD's energies favour large dipoles more than r²SCAN's do, so it probably exaggerates differences between layers. The slab's free faces can set its gap. The melt's height is fixed by an assumed volume for each oxide, which the added thickness mostly repeats.", "note": "This is one small glass. Its step scatters from glass to glass by 0.6 to 1.2 V, depending on the layer, so only the mean of many is a prediction. A state's shares are as the DFT code divides it among the atoms, and another division would give other shares.", "zero_of_the_shifts": "The blank only adds HfO₂ to HfO₂, which should shift nothing, yet its vacuum step lies 0.26 ± 0.05 V from that of the stack with no layer, for an unknown cause. So the zero of these shifts is unsure by about that much, and those from the blank were mostly more negative than the measured ones.", "threshold_shift_of_all_cells_V": {"mean": -0.716, "standard_error": 0.068, "cells": 125, "mean_from_the_stack_with_no_layer": -0.455}, "r2SCAN": {"vacuum_step_hafnia_less_silica_eV": -0.478, "slab_gap_eV": 2.969, "highest_filled_state_shares": {"O": 0.89, "Si": 0.0, "Hf": 0.03, "Po": 0.08, "In": 0.0}, "lowest_empty_state_shares": {"O": 0.47, "Si": 0.02, "Hf": 0.01, "Po": 0.49, "In": 0.0}, "threshold_shift_V": -1.047, "largest_force_left_eV_per_angstrom": 0.059, "dopants": {"In": {"effective_coordination_number": 4.51, "oxygen_bond_angstrom": 2.082, "share_of_its_oxygens_on_Si": 0.56, "share_of_its_oxygens_on_Hf": 0.44}, "Po": {"effective_coordination_number": 3.68, "oxygen_bond_angstrom": 2.08, "share_of_its_oxygens_on_Si": 0.43, "share_of_its_oxygens_on_Hf": 0.57}}, "Si_O_Si_bridges": 39, "oxygens_on_one_Si": 18, "O_O_bonds": 0}, "structure_from_the_learned_potentials": {"cell_angstrom": [10.5, 10.5, 30.0], "elements": "O Si Si O O O Si O O O O Si O Si Si O Si Si O O O Si Si O O O O O O O O O Si O O O Si Si O O O Si O O O O Si O Si O Si O O O O Si O O Si Si O O Si Si O O Si O Si O O O Hf O O Hf O O Hf O O O Hf Hf Hf O O Hf O O Hf O O Hf O O O Hf O O O O O O Hf Hf O O O O O O O O O O O Hf Hf O O O O O O Hf Hf O O Hf O O Hf Hf Hf O O O O Hf O Hf Hf Hf Po In O O Po O O Po In O O O O O O Po O O O Po Po O O", "tags": "11011110011110101111101110110111100101000000001100000110011111001001000012212211222112212211122211111112211121121222122111212212221122222111122111111111111111111111111", "positions_angstrom": [[0.833, 7.302, 16.576], [1.8, 8.231, 9.727], [0.545, 3.571, 9.065], [2.818, 8.731, 15.349], [0.124, 4.375, 10.373], [10.296, 5.337, 12.777], [6.858, 3.532, 11.811], [4.433, 6.752, 5.478], [5.133, 9.379, 5.974], [9.739, 0.845, 10.803], [4.822, 5.472, 9.71], [9.329, 7.882, 10.875], [0.394, 8.367, 14.196], [8.955, 9.348, 7.115], [9.441, 1.689, 12.17], [5.259, 4.156, 5.534], [3.662, 7.605, 19.749], [5.006, 1.583, 13.434], [3.845, 2.063, 17.404], [4.386, 0.086, 12.95], [9.007, 7.86, 12.471], [8.358, 6.497, 8.368], [3.743, 10.319, 11.414], [6.843, 4.065, 10.273], [8.176, 2.639, 11.906], [4.256, 7.725, 7.916], [8.832, 6.628, 9.932], [2.144, 4.277, 12.18], [6.817, 6.023, 8.292], [7.358, 0.914, 9.716], [4.881, 2.077, 9.654], [9.11, 0.815, 13.47], [5.76, 0.739, 9.59], [9.848, 2.943, 8.091], [9.446, 10.3, 8.329], [3.939, 6.331, 20.836], [4.066, 5.213, 5.912], [1.485, 7.755, 15.234], [5.896, 3.523, 7.945], [5.955, 1.586, 6.019], [10.474, 4.151, 5.802], [6.244, 3.152, 6.399], [1.408, 8.662, 8.152], [2.59, 8.597, 5.911], [10.284, 9.016, 6.189], [8.441, 7.936, 7.689], [0.519, 4.198, 11.965], [1.631, 2.425, 9.466], [6.064, 0.06, 6.633], [7.864, 3.404, 6.212], [1.165, 8.214, 6.619], [2.559, 4.74, 5.465], [1.379, 4.453, 7.968], [8.418, 9.123, 10.377], [5.131, 6.992, 16.035], [1.242, 4.994, 6.416], [0.971, 6.608, 6.448], [2.568, 6.779, 9.575], [9.303, 8.086, 14.068], [8.755, 0.079, 9.783], [5.143, 10.16, 10.616], [2.837, 1.166, 11.332], [9.262, 3.897, 6.876], [3.867, 6.323, 8.705], [2.774, 9.15, 10.745], [5.434, 0.229, 8.132], [4.122, 8.143, 6.318], [0.416, 8.085, 10.556], [6.134, 4.733, 9.006], [9.126, 5.378, 7.518], [7.634, 10.082, 6.476], [3.843, 5.244, 7.511], [7.109, 1.61, 18.853], [5.526, 7.583, 22.719], [5.525, 10.306, 22.525], [2.857, 4.246, 14.187], [9.026, 7.582, 22.717], [7.278, 5.096, 24.48], [2.054, 5.022, 20.318], [2.327, 6.54, 14.399], [9.028, 10.306, 22.526], [0.275, 2.656, 24.53], [9.026, 3.804, 24.107], [9.207, 5.085, 20.38], [1.967, 2.96, 16.821], [3.775, 5.097, 24.48], [9.024, 2.332, 22.717], [5.505, 4.902, 20.345], [3.775, 7.905, 24.532], [7.276, 2.655, 24.535], [10.493, 2.235, 19.375], [0.19, 0.873, 20.956], [8.566, 3.417, 19.283], [9.027, 9.053, 24.109], [0.276, 7.905, 24.532], [0.277, 10.347, 24.482], [5.819, 3.071, 19.568], [3.823, 2.33, 19.436], [7.308, 8.894, 20.454], [3.712, 3.842, 20.799], [2.328, 3.86, 18.709], [0.351, 3.771, 20.6], [7.3, 5.782, 20.776], [0.275, 5.097, 24.48], [2.027, 3.803, 24.106], [8.982, 9.922, 20.395], [3.722, 0.929, 20.904], [7.3, 0.941, 20.852], [7.276, 10.346, 24.482], [1.849, 1.432, 19.147], [1.834, 0.951, 16.25], [9.028, 5.056, 22.522], [1.276, 3.596, 15.081], [2.027, 10.305, 22.525], [5.527, 5.057, 22.524], [5.527, 2.332, 22.72], [7.191, 10.484, 17.05], [5.527, 3.803, 24.107], [7.276, 6.468, 23.006], [4.964, 5.42, 18.485], [5.363, 0.554, 18.955], [9.74, 5.65, 18.507], [2.027, 2.331, 22.717], [0.322, 8.994, 20.055], [3.776, 2.656, 24.533], [3.776, 1.216, 23.008], [8.778, 4.174, 17.283], [7.277, 7.904, 24.534], [2.025, 5.056, 22.524], [2.026, 9.052, 24.108], [3.464, 8.86, 20.799], [4.58, 5.392, 13.877], [0.275, 6.467, 23.006], [5.527, 9.053, 24.109], [0.275, 1.217, 23.007], [2.026, 7.583, 22.716], [3.776, 10.347, 24.483], [8.482, 9.245, 14.969], [0.012, 2.961, 17.478], [1.942, 10.249, 20.33], [8.728, 6.805, 14.873], [7.275, 1.217, 23.008], [3.776, 6.468, 23.006], [5.504, 9.725, 20.437], [5.41, 4.954, 16.6], [0.355, 7.491, 18.538], [0.308, 6.28, 20.879], [8.75, 3.501, 15.242], [7.624, 8.49, 16.803], [7.343, 2.657, 17.113], [3.322, 4.487, 16.192], [3.293, 2.959, 10.565], [8.644, 5.027, 13.877], [6.956, 4.746, 12.822], [3.844, 2.492, 14.054], [7.415, 5.602, 17.062], [5.574, 2.507, 12.157], [5.048, 8.128, 19.122], [9.047, 0.824, 18.932], [3.457, 10.481, 16.83], [2.335, 6.853, 19.136], [6.24, 1.31, 14.469], [9.054, 8.616, 18.184], [8.118, 1.375, 15.312], [4.272, 7.338, 14.23], [0.194, 2.67, 12.394], [2.62, 9.556, 18.427]]}, "structure_after_r2SCAN": {"cell_angstrom": [10.5, 10.5, 30.0], "elements": "O Si Si O O O Si O O O O Si O Si Si O Si Si O O O Si Si O O O O O O O O O Si O O O Si Si O O O Si O O O O Si O Si O Si O O O O Si O O Si Si O O Si Si O O Si O Si O O O Hf O O Hf O O Hf O O O Hf Hf Hf O O Hf O O Hf O O Hf O O O Hf O O O O O O Hf Hf O O O O O O O O O O O Hf Hf O O O O O O Hf Hf O O Hf O O Hf Hf Hf O O O O Hf O Hf Hf Hf Po In O O Po O O Po In O O O O O O Po O O O Po Po O O", "tags": "11011110011110101111101110110111100101000000001100000110011111001001000012212211222112212211122211111112211121121222122111212212221122222111122111111111111111111111111", "positions_angstrom": [[0.68, 6.621, 16.551], [1.766, 8.174, 9.706], [0.545, 3.571, 9.065], [2.714, 8.146, 15.434], [0.076, 4.304, 10.406], [10.158, 5.06, 12.909], [6.821, 3.404, 11.822], [4.433, 6.752, 5.478], [5.133, 9.379, 5.974], [9.716, 0.759, 10.788], [4.823, 5.484, 9.709], [9.301, 7.826, 10.862], [0.323, 7.934, 14.269], [8.955, 9.348, 7.115], [9.392, 1.544, 12.176], [5.259, 4.156, 5.534], [3.483, 6.828, 19.776], [4.995, 1.32, 13.395], [3.692, 1.397, 17.443], [4.363, -0.161, 12.901], [8.979, 7.719, 12.442], [8.358, 6.497, 8.368], [3.716, 10.195, 11.379], [6.774, 4.018, 10.305], [8.201, 2.595, 11.907], [4.256, 7.725, 7.916], [8.822, 6.576, 9.924], [2.05, 4.114, 12.211], [6.817, 6.023, 8.292], [7.332, 0.881, 9.727], [4.829, 2.075, 9.65], [8.994, 0.603, 13.402], [5.726, 0.748, 9.588], [9.848, 2.943, 8.091], [9.446, 10.3, 8.329], [3.761, 5.546, 20.845], [4.066, 5.213, 5.912], [1.369, 7.201, 15.271], [5.896, 3.523, 7.945], [5.955, 1.586, 6.019], [10.474, 4.151, 5.802], [6.244, 3.152, 6.399], [1.408, 8.662, 8.152], [2.59, 8.597, 5.911], [10.284, 9.016, 6.189], [8.441, 7.936, 7.689], [0.425, 4.029, 11.995], [1.668, 2.457, 9.469], [6.064, 0.06, 6.633], [7.864, 3.404, 6.212], [1.165, 8.214, 6.619], [2.559, 4.74, 5.465], [1.379, 4.453, 7.968], [8.386, 9.066, 10.364], [4.96, 6.38, 16.111], [1.242, 4.994, 6.416], [0.971, 6.608, 6.448], [2.532, 6.722, 9.542], [9.23, 7.789, 14.048], [8.717, 0.028, 9.772], [5.103, 10.125, 10.555], [2.81, 1.044, 11.305], [9.262, 3.897, 6.876], [3.867, 6.323, 8.705], [2.753, 9.043, 10.72], [5.434, 0.229, 8.132], [4.122, 8.143, 6.318], [0.384, 8.034, 10.536], [6.134, 4.733, 9.006], [9.126, 5.378, 7.518], [7.634, 10.082, 6.476], [3.843, 5.244, 7.511], [6.913, 0.875, 18.817], [5.331, 6.746, 22.747], [5.33, 9.469, 22.553], [2.636, 3.798, 14.271], [8.83, 6.745, 22.745], [7.082, 4.26, 24.508], [1.847, 4.265, 20.355], [2.191, 6.012, 14.401], [8.833, 9.469, 22.554], [0.08, 1.819, 24.558], [8.83, 2.967, 24.135], [9.021, 4.326, 20.433], [1.81, 2.292, 16.832], [3.58, 4.26, 24.508], [8.828, 1.495, 22.745], [5.326, 4.12, 20.394], [3.58, 7.068, 24.56], [7.08, 1.818, 24.564], [10.322, 1.486, 19.386], [-0.009, 0.107, 20.965], [8.393, 2.708, 19.291], [8.832, 8.216, 24.137], [0.081, 7.068, 24.56], [0.081, 9.51, 24.511], [5.639, 2.31, 19.596], [3.64, 1.563, 19.488], [7.132, 8.118, 20.402], [3.514, 3.07, 20.806], [2.085, 3.141, 18.725], [0.154, 3.001, 20.624], [7.109, 4.995, 20.821], [0.079, 4.26, 24.508], [1.831, 2.966, 24.135], [8.774, 9.185, 20.425], [3.551, 0.122, 20.919], [7.071, 0.135, 20.832], [7.08, 9.509, 24.511], [1.684, 0.686, 19.193], [1.713, 0.287, 16.249], [8.832, 4.22, 22.551], [1.104, 2.977, 15.106], [1.831, 9.468, 22.554], [5.331, 4.22, 22.552], [5.331, 1.495, 22.748], [7.027, 9.924, 17.024], [5.331, 2.966, 24.135], [7.08, 5.631, 23.035], [4.92, 4.693, 18.501], [5.156, -0.203, 18.943], [9.556, 4.963, 18.548], [1.831, 1.494, 22.746], [0.106, 8.23, 20.069], [3.581, 1.819, 24.561], [3.58, 0.38, 23.036], [8.648, 3.525, 17.331], [7.081, 7.068, 24.562], [1.83, 4.22, 22.552], [1.831, 8.216, 24.136], [3.253, 8.074, 20.818], [4.455, 4.84, 13.926], [0.08, 5.63, 23.034], [5.331, 8.216, 24.137], [0.079, 0.38, 23.035], [1.83, 6.746, 22.744], [3.58, 9.51, 24.512], [8.417, 8.934, 14.953], [-0.18, 2.226, 17.462], [1.743, 9.472, 20.363], [8.544, 6.534, 14.819], [7.08, 0.38, 23.037], [3.58, 5.631, 23.034], [5.325, 8.971, 20.45], [5.299, 4.305, 16.606], [0.197, 6.783, 18.529], [0.128, 5.497, 20.914], [8.641, 2.986, 15.248], [7.527, 7.97, 16.697], [7.173, 2.052, 17.116], [3.184, 3.86, 16.235], [3.256, 2.866, 10.658], [8.529, 4.643, 14.051], [6.87, 4.575, 12.895], [3.762, 2.166, 13.952], [7.325, 4.957, 16.837], [5.62, 2.273, 12.158], [4.84, 7.391, 19.124], [8.847, 0.107, 18.958], [3.293, 9.802, 16.927], [2.149, 6.089, 19.157], [6.178, 1.012, 14.464], [8.932, 7.963, 18.052], [8.038, 0.9, 15.305], [4.172, 6.748, 14.309], [0.185, 2.473, 12.385], [2.362, 8.827, 18.422]]}, "run_times": ["melt and quench of 2 cells with the learned potential PET-MAD, 64 runs (167 atoms): 2,156 to 4,934 s each on 4 vCPUs (AMD EPYC, Intel Xeon).", "r²SCAN relaxation, 125 runs (167 atoms): 555 to 2,486 s each on 16 vCPUs (AMD EPYC, Intel Xeon).", "HSE06 single point, 4 runs (167 atoms): 668 to 1,699 s each on 16 vCPUs (AMD EPYC, Intel Xeon)."]}